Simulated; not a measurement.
{"film": "amorphous In–W–Zn oxide (In:W:Zn = 3:1:2)", "defect": "a proton", "series": "Protons in whole cells of amorphous oxides, from film to film", "method": "Plane-wave PAW DFT in our DFT code, at the one k-point (¼, ¼, ¼) and at the film's own fixed lattice. r²SCAN found the structures, with the middle of a smooth cutoff at 330 eV in the searches and then at 540 eV. HSE06, DD-PBE0 and HISS are single points at those structures, at 510 eV. DD-PBE0 has 1/ε∞ = 0.254 of exact exchange, by the film's calculated ε∞, and HISS is a double range-separated hybrid. An even number of electrons was relaxed without spin, and then tested for a lower magnetic state in r²SCAN, but in the hybrids' single points only where W has about a fifth or more of r²SCAN's highest filled level. \"HSE06, relaxed\" has each structure converged again in HSE06. The search alone was at the k-point (½, ½, ½). A site is named by the metals about its O in the perfect film. The proton was relaxed from three starts on every O, and from more on the lower ones, with no anneal of the film. The hydride was relaxed in holes throughout the cell, and again about the lowest. No search was made for single electrons on one or two W ions, which r²SCAN may not hold. A minimum or a hop wasn't kept if its atoms that move over 0.5 Å are 20 or more, and form a chain across the cell, and so join their own images. A glass can relax for good when it's disturbed. So at low or limiting minima the defect was undone and the film relaxed, and any gain of over 0.05 eV was added back there, and at each minimum that is nearer to that film than to the first. That test can miss a gain, so a low site may still owe some of its depth to one. It can also find a gain that a form hadn't taken, which puts that form too high. H⁻ was also searched at a few single sites of the same cell, at (¼, ¼, ¼) and with its hops. The lowest of those forms count too where, after tests for a chain and for a gain, they lie clearly under the others in r²SCAN or in a hybrid's single point. At −1, H was also searched throughout the cell as a hydroxyl beside two electrons that metals trap, mostly by drawing two metals together as the O between them made way, or by making room for a lone pair on any Sn, Sb or Ge. That search was at (¼, ¼, ¼), and passed over any form whose undoing left the glass itself lower. Each such form has its own correction for images. It had no hops, so how fast it arises is unknown. The table's energies are r²SCAN single points at 540 eV on the search's structures. An O's lowest minimum may also be one that the search for hops came upon, and the low sites were searched hardest. The cell's lowest were relaxed again at 540 eV. A formation energy has the Fermi level at the same method's conduction edge, with the atoms at rest, counts O from ½O₂ and H from ½H₂, and has Kumagai and Oba's correction for a charge's images, as the mean over the cell's converged structures at that charge. The level is the Fermi level at which the lowest forms that were found at the two charges tie, wherever they lie in the cell. It's counted from that edge, so one in the gap is negative. Lengths, charges and harmonic wavenumbers are r²SCAN's. A metal counts as bonded to O and to H within 2.65 and 2.45 Å for In, 2.55 and 2.25 Å for W and 2.5 and 2.25 Å for Zn. A bond to O is broken or made if it passes that by 0.15 Å on both sides.", "film's_making": "The film is modelled by 6 cubic and periodic cells of 155 atoms, with no surface and no hydrogen of their own. They're fully oxidised (In at +3, W at +6, Zn at +2), so no cation dopes them, and they have no carriers. A learned potential cooled each from a melt, at 30 K/ps from 1,900 to 700 K, at no pressure. Its cations began mixed at random, and cells so small can't show whether they would separate. r²SCAN relaxed the cells to zero pressure, though a cube keeps a shear stress, mostly of 1 to 2 GPa, and aged them: it put a vacancy (neutral, and +2) or a proton at each O, or a hydride beside each metal atom, relaxed, undid that and relaxed again, and kept forms that were over 0.04 eV lower with no O–O or metal–metal bond. A wider search can still find lower ones. A sputtered or ALD film isn't made so, and its structure may differ.", "known_errors": "The following tests are of the same methods in amorphous In–Ga–Zn oxides, and not in this film. In six cells of different compositions, r²SCAN's search for the proton went on with more starts at every O and about 70% more hops, which lowered the lowest site in one, by 0.06 eV. An anneal by a learned potential, of 32 ps at up to 900 K, then led to a deeper site in two, by 0.12 and 0.18 eV (9 and 15% of the long-range barrier), or in all six, by up to 0.5, if changes that span the cell count. None of those cells was of lowered density. Some of a site's depth in a hybrid may be a gain of the film's that r²SCAN lacks. The remaining tests were of defects at single sites in such films. Forms in five compositions were relaxed again in cells eight times as large, in r²SCAN at the lower cutoff and with no new search. Some bare vacancies then gave their electrons to the band, and fell by 0.4 to 1.5 eV (30% of r²SCAN's gap or more), so the small cell can hold forms that a film wouldn't. They were all three neutral ones whose filled level lay within 0.3 eV of the conduction edge, three of 13 from there to 0.7, and seven of nine at +1 within 0.6, but none of 13 deeper forms. With electrons kept at the defect, 39 levels moved by 0.05 eV (root mean square; 4% of that gap), and 81 formation energies by 0.06, but 20 others, in which more than five atoms move over 0.5 Å, by 0.18 (15%). At the same structures, 16 r²SCAN levels differed in VASP by 0.04 eV, and 40 formation energies by 0.07 (root mean squares; 3 and 5% of the gap). From each method's conduction edge, 29 levels lay on average 0.57 eV higher in r²SCAN than in the RPA with G₀W₀'s edge, and 0.40 higher in HSE06 (19 and 14% of G₀W₀'s gap). DD-PBE0's and HISS's differed from the RPA's by 2 and 5% of it (root mean squares), though their gaps are 17% wider. Those tests were made before the hydroxyl was searched at −1. With about twice the starts its energy stayed within 0.05 eV at 17 of 24 sites, fell at six, by up to 0.3 eV (about 25% of r²SCAN's gap), and rose at one, by 0.4. A site then also starts from the whole cell's other minima, which lowered about one in eight, by a median of 0.3 eV and up to 1.2. Others may be missed by as much. In cells eight times as large, 20 forms with two electrons trapped beside one H were relaxed again too. Five of the nine whose filled level lay over r²SCAN's conduction edge or within 0.3 eV of it gave them to the band, but none of 11 deeper ones. With their electrons kept, their levels moved by 0.05 eV (root mean square; 3% of r²SCAN's gap). With the hydroxyl, 13 r²SCAN levels differed in VASP by 0.02 eV (2% of the gap), and 11 lay on average 0.57 eV over the RPA's, HSE06's 0.36 over, DD-PBE0's 0.04 under and HISS's 0.06 over (19, 12, 1 and 2% of G₀W₀'s gap). The correction for images puts its whole charge at the H, which by a model of two point charges lowers its level by about 0.02 eV.", "lab_check": "Nothing that this method gives for defects in this film has been checked against measurements. Against six measured amorphous oxides with Sn or Mg, HSE06's gaps were on average 31% too narrow, and HISS's and DD-PBE0's 12 and 15% off (root mean squares). What follows is of the same method in oxides of In, Ga and Zn alone. We found no measured thermodynamic level or formation energy of this defect in an amorphous film, so those and their trends with composition are unchecked. r²SCAN and HSE06 make H a shallow donor in crystalline ZnO, In₂O₃ and β-Ga₂O₃, as H or muonium is observed to be, while DD-PBE0 and HISS put its (+1/−1) level 0.3 eV under β-Ga₂O₃'s conduction edge. In dense amorphous InGaZnO₄ each method makes the lowest H⁺ stabler than the lowest H⁻ up to the conduction edge, in all eight cells, and in HSE06 no neutral atom was stable at any of 58 sites, as measured carriers and muons imply. A hydroxyl beside two trapped electrons, which was searched after that check, is stabler than the cell's lowest H⁺ at the edge in one of them in DD-PBE0 and HISS, and in none in r²SCAN or HSE06. With no bar set, H⁻'s filled level there (at the 50 or so sites where it stood out from the valence band) was on average 27% shallower in HSE06 than a measured state that grows with H but may be OH's, and 3 to 6% deeper in HISS and DD-PBE0. Five of hydrogen's harmonic wavenumbers in crystalline ZnO and In₂O₃ were 5.3% from measured ones in r²SCAN (root mean square, with the stretches' anharmonicity taken out), which just misses our bar of 5%. HSE06's gap of amorphous InGaZnO₄ is 21% under measured ones, and DD-PBE0's and HISS's are 8 to 9% over.", "cell": {"name": "cell 2", "atoms": "In30 W10 Zn20 O95", "side_Å": 12.64, "film's_density_g/cm³": 6.67, "defects_per_cm³": "5e+20"}, "table_in_r²SCAN": {"columns": "the O and its metals; and at its lowest minimum, H's distances to that O and to the next in Å, the furthest move of an atom of the film in Å, and the energy. Energies are in eV, over the table's lowest.", "rows": ["60 InWZn 0.993 1.77 1.8 0.11", "62 In3W 0.976 2.19 0.6 1.28", "63 In3 0.988 1.80 0.4 0.50", "64 In3Zn 0.995 1.59 0.4 0.66", "65 InW 0.984 1.80 1.0 0.75", "66 In2WZn 1.033 1.47 1.0 0.79", "67 InW 0.995 1.56 0.3 1.32", "68 In3Zn 1.042 1.46 0.7 0.41", "69 InW 1.030 1.55 0.7 0.58", "70 In4 0.977 2.00 0.8 0.68", "71 In2W 0.978 1.95 0.2 0.92", "72 In4 1.030 1.47 0.9 0.95", "73 InWZn 0.975 2.09 0.7 0.28", "74 In3Zn 0.998 1.82 1.8 0.46", "75 In3Zn 1.001 1.74 0.4 0.71", "76 WZn 0.968 2.54 0.9 0.34", "77 In3Zn 0.979 2.01 0.2 0.75", "78 WZn 0.977 1.87 0.2 0.56", "79 In3Zn 0.973 2.28 1.0 0.49", "80 InW 0.971 2.28 1.1 0.34", "81 WZn2 0.992 1.87 0.4 1.44", "82 In3Zn 0.971 2.34 0.8 0.22", "83 In2Zn 0.994 1.94 0.5 0.62", "84 In2Zn2 0.978 2.05 1.7 0.23", "85 In3 0.980 1.77 0.3 0.62", "86 In3 0.982 1.99 0.3 0.46", "87 In2WZn 1.016 1.57 1.0 0.77", "88 In3Zn 1.015 1.59 1.1 0.78", "89 In2Zn 0.970 2.07 0.3 0.54", "90 In3Zn 0.982 1.72 1.0 0.36", "91 In3Zn 0.994 1.78 1.1 0.50", "92 InW 0.975 1.92 0.5 0.03", "93 In3 0.969 2.44 0.2 0.38", "94 WZn2 0.990 1.75 0.9 1.06", "95 In2WZn 1.021 1.52 0.5 0.95", "96 InZn3 0.977 1.77 0.7 0.15", "97 In2WZn 0.972 2.06 1.0 0.91", "98 In3W 0.983 1.86 1.1 0.71", "99 In3Zn 0.977 1.88 0.5 0.66", "100 InW 0.987 1.91 0.7 1.65", "101 In3Zn 0.976 2.00 1.6 0.25", "102 InW 1.034 1.55 1.2 1.20", "103 In2Zn 0.971 2.44 0.8 0.35", "104 InW 0.971 2.28 0.3 0.79", "105 In3 1.049 1.45 0.8 0.03", "106 In3Zn 1.026 1.54 0.8 0.74", "107 InW 0.991 1.70 0.8 0.72", "108 In2Zn 0.970 2.61 0.4 0.26", "109 In2W 1.040 1.51 0.7 1.08", "110 In2Zn2 0.978 1.78 0.8 0.70", "112 WZn 1.025 1.48 0.3 1.13", "113 In3Zn 1.007 1.56 0.8 0.36", "114 In3Zn 1.030 1.51 0.9 0.00", "115 In3Zn 1.027 1.52 1.0 0.35", "116 In2W 0.991 1.72 0.5 1.12", "117 In2Zn2 0.973 2.28 1.7 0.39", "118 In2Zn2 0.975 2.18 0.8 0.90", "119 W3 0.974 2.20 0.2 1.08", "120 WZn 1.000 1.65 1.8 0.90", "121 InWZn 0.968 2.23 0.7 0.60", "122 InWZn 0.975 2.12 0.6 0.62", "123 W3 0.971 2.59 1.0 0.59", "124 InW 0.996 1.74 0.2 0.55", "125 In4 1.051 1.44 1.1 0.84", "126 InZn3 0.973 2.25 1.4 0.06", "127 WZn2 0.976 2.11 0.5 0.76", "128 In2W 0.996 1.74 1.1 0.70", "129 In2WZn 1.003 1.57 0.4 0.92", "130 InW 0.976 1.98 0.4 1.10", "131 WZn3 1.000 1.71 0.6 0.62", "132 InW 0.966 2.52 1.3 0.16", "133 InZn3 0.968 1.98 0.8 0.14", "134 WZn 0.979 2.03 0.5 0.89", "135 W2Zn 0.974 2.30 0.9 0.56", "136 Zn4 0.977 2.13 0.7 0.39", "137 In3 0.965 2.25 0.2 0.12", "138 WZn 1.013 1.56 0.2 0.86", "139 InZn3 0.985 2.01 1.0 0.61", "140 In3Zn 0.971 2.23 0.5 0.39", "141 W2 1.038 1.50 0.6 0.94", "142 In2Zn 0.993 1.85 1.8 0.31", "143 InZn3 0.995 1.70 0.9 0.24", "144 In3Zn 0.993 1.75 0.9 0.93", "145 InWZn2 0.971 2.13 1.8 0.10", "146 InZn3 0.973 2.16 1.1 0.20", "147 In2Zn 0.969 2.93 0.2 0.45", "148 In2Zn2 0.972 2.35 0.6 0.65", "149 In2W 0.974 2.18 0.3 1.01", "150 In2W 1.005 1.59 0.3 0.89", "151 WZn2 1.001 1.71 0.4 0.35", "152 In2W 0.994 1.75 0.3 1.13", "153 In2WZn 0.980 1.95 0.8 0.86", "154 In3 0.984 1.76 0.7 0.06"], "mean_eV": 0.62, "standard_deviation_eV": 0.35, "mean_by_metals_eV": {"InZn3": "0.23 at 6 sites", "In3": "0.31 at 7 sites", "InWZn": "0.40 at 4 sites", "In2Zn": "0.42 at 6 sites", "In3Zn": "0.50 at 18 sites", "In2Zn2": "0.57 at 5 sites", "InW": "0.77 at 12 sites", "WZn": "0.78 at 6 sites", "In4": "0.82 at 3 sites", "In2WZn": "0.87 at 6 sites", "WZn2": "0.90 at 4 sites", "In2W": "0.98 at 7 sites"}}, "O_on_which_no_minimum_was_kept": {"W2": 1, "In2W": 1}, "cell's_gap_eV": {"r²SCAN": 1.74, "HSE06": 2.82, "DD-PBE0": 3.57, "HISS": 3.67, "HSE06, relaxed": 2.95}, "lowest_at_charge_+1": [{"site": "O 114 (In3Zn)", "its_metals_in_the_perfect_film_(and_how_many_O_each_has)": "Zn at 2.07 Å (4 O), In at 2.12 Å (5 O), In at 2.15 Å (6 O), In at 2.42 Å (6 O)", "hydrogen_is": "a hydroxyl", "hydrogen": [{"nearest_O_Å": 1.029, "next_O_Å": 1.52, "between_those_O_Å": 2.52, "nearest_O's_metals": "In at 2.21 Å (5 O), In at 2.25 Å (6 O), In at 2.25 Å (5 O)", "Bader_charge_e": 0.63}], "H's_wavenumbers_cm⁻¹": [2510, 1214, 1138], "film's_change": {"furthest_move": "Zn by 0.88 Å", "move_over_0.5_Å": "1 Zn and 1 O", "bonds_broken": "1 In–O and 2 Zn–O", "bonds_made": "1 Zn–O"}, "atoms_within_3.5_Å_xyz": "H 0.00 0.00 0.00; O 0.50 -0.89 0.13; O -0.52 1.33 -0.52; In 2.62 -0.14 0.30; In 0.73 -1.69 -1.92; Zn -2.45 -0.86 -0.84; O -1.16 -1.00 -2.42; In 1.13 2.64 -0.48; In 0.68 -1.85 2.15; O -2.85 -0.05 0.87; O 2.42 1.19 -1.35; In -0.98 1.16 -2.62; In -2.21 2.00 0.60; O 2.35 1.77 1.28; O 0.23 1.16 3.03", "formation_energy_eV": {"r²SCAN": -0.66, "HSE06, relaxed": -0.42}}, {"site": "O 114 (In3Zn)", "its_metals_in_the_perfect_film_(and_how_many_O_each_has)": "Zn at 2.07 Å (4 O), In at 2.12 Å (5 O), In at 2.15 Å (6 O), In at 2.42 Å (6 O)", "hydrogen_is": "a hydroxyl", "hydrogen": [{"nearest_O_Å": 0.993, "next_O_Å": 1.7, "between_those_O_Å": 2.63, "nearest_O's_metals": "In at 2.22 Å (5 O), In at 2.24 Å (6 O), In at 2.34 Å (6 O)", "Bader_charge_e": 0.62}], "H's_wavenumbers_cm⁻¹": [3169, 1023, 997], "film's_change": {"furthest_move": "Zn by 0.85 Å", "move_over_0.5_Å": "2 Zn, 2 O and 1 In", "bonds_broken": "1 In–O and 3 Zn–O", "bonds_made": "3 In–O and 1 Zn–O"}, "atoms_within_3.5_Å_xyz": "H 0.00 0.00 0.00; O 0.55 -0.83 0.06; O -0.60 1.41 -0.74; In 1.05 -0.91 -2.23; In 2.68 -0.16 0.21; Zn -2.39 -0.85 -1.05; In 0.71 -1.87 2.01; O 2.15 0.95 -1.63; O -0.98 -0.85 -2.57; O -2.80 -0.03 0.68; In 1.10 2.64 -0.74; O 0.27 1.17 2.79; In -2.21 2.05 0.45; O 2.40 1.80 1.00; In -1.20 1.37 -2.79; O 2.61 -1.07 2.05", "formation_energy_eV": {"r²SCAN": -0.66, "HSE06, relaxed": -0.36}}, {"site": "O 126 (InZn3)", "its_metals_in_the_perfect_film_(and_how_many_O_each_has)": "Zn at 1.97 Å (4 O), Zn at 2.00 Å (4 O), Zn at 2.04 Å (4 O), In at 2.22 Å (6 O)", "hydrogen_is": "a hydroxyl", "hydrogen": [{"nearest_O_Å": 0.973, "next_O_Å": 2.26, "between_those_O_Å": 3.2, "nearest_O's_metals": "Zn at 2.02 Å (4 O), Zn at 2.02 Å (5 O), Zn at 2.14 Å (4 O)", "Bader_charge_e": 0.59}], "H's_wavenumbers_cm⁻¹": [3603, 938, 754], "film's_change": {"furthest_move": "In by 1.40 Å", "move_over_0.5_Å": "2 In, 4 Zn and 8 O", "bonds_broken": "4 In–O and 5 Zn–O", "bonds_made": "4 In–O and 3 Zn–O"}, "atoms_within_3.5_Å_xyz": "H 0.00 0.00 0.00; O 0.91 -0.15 -0.32; O -2.21 -0.24 0.43; Zn 0.81 -2.29 -0.34; Zn 1.12 0.72 -2.13; Zn 2.23 0.33 1.13; O -1.23 2.40 0.48; O -0.57 -2.05 -1.81; O -0.67 -2.74 0.81; In -1.92 0.30 2.33; In -2.66 1.42 -0.79; O 1.72 -1.11 2.35; Zn 0.58 3.12 0.14; In -2.29 -2.17 -0.46; O 1.81 2.20 1.54; O 0.58 2.62 -1.80", "formation_energy_eV": {"r²SCAN": -0.61, "HSE06": -0.35, "DD-PBE0": 0.0, "HISS": -0.08, "HSE06, relaxed": -0.28}}], "lowest_H⁻_at_charge_−1,_from_171_starts": [{"hydrogen_is": "H on metal", "hydrogen": [{"nearest_O_Å": 2.632, "its_metals": "Zn at 1.70 Å (3 O), In at 1.77 Å (4 O)", "Bader_charge_e": -0.38}], "H's_wavenumbers_cm⁻¹": [1794, 847, 474], "film's_change": {"furthest_move": "O by 1.64 Å", "move_over_0.5_Å": "3 O and 1 In", "bonds_broken": "2 In–O and 2 Zn–O", "bonds_made": "1 W–O"}, "atoms_within_3.5_Å_xyz": "H 0.00 0.00 0.00; Zn 0.24 1.03 -1.34; In -0.94 0.10 1.50; O 1.89 0.14 -1.83; O 1.60 -2.04 0.65; O -2.86 0.27 0.42; O 1.61 1.92 1.49; O -1.29 0.98 -2.52; O 0.18 2.97 -0.91; Zn 2.66 -1.43 -0.87; O 0.56 0.05 3.09; O -0.98 2.11 2.23; O -2.11 -1.53 2.05; O -1.31 -2.41 -1.87", "formation_energy_eV": {"r²SCAN": -0.02, "HSE06": -0.26, "DD-PBE0": -0.61, "HISS": -0.84, "HSE06, relaxed": -0.24}, "notes": ["It came from the search at a single site, whose runs are in that one's record.", "The film doesn't go back once this form is undone, but in r²SCAN stays 0.57 eV over where it began, which could hide a gain of its own."]}, {"hydrogen_is": "H on metal", "hydrogen": [{"nearest_O_Å": 2.667, "its_metals": "Zn at 1.64 Å (3 O), Zn at 1.79 Å (3 O)", "Bader_charge_e": -0.4}], "H's_wavenumbers_cm⁻¹": [1494, 1085, 580], "film's_change": {"furthest_move": "O by 2.02 Å", "move_over_0.5_Å": "6 O, 3 Zn, 1 W and 2 In", "bonds_broken": "1 In–O and 5 Zn–O", "bonds_made": "2 In–O and 1 Zn–O"}, "atoms_within_3.5_Å_xyz": "H 0.00 0.00 0.00; Zn 1.50 -0.51 -0.43; Zn -0.47 0.62 -1.61; O 1.47 0.79 -2.08; O -0.62 2.20 1.39; O -0.80 -2.21 1.34; O 0.99 -2.30 -1.08; O -1.43 2.17 -1.07; In -1.05 -2.45 -1.29; O -1.34 -0.72 -2.69; Zn -2.61 -1.36 1.39; O -2.82 -1.65 -0.49; O 3.26 -0.65 0.31; W -2.28 2.38 0.74; O -3.21 0.85 0.77", "formation_energy_eV": {"r²SCAN": 0.21, "HSE06": 0.04, "DD-PBE0": -0.32, "HISS": -0.51, "HSE06, relaxed": 0.05}}, {"hydrogen_is": "H on metal", "hydrogen": [{"nearest_O_Å": 2.312, "its_metals": "In at 1.76 Å (5 O), In at 2.04 Å (5 O)", "Bader_charge_e": -0.44}], "H's_wavenumbers_cm⁻¹": [1791, 770, 626], "film's_change": {"furthest_move": "O by 1.54 Å", "move_over_0.5_Å": "2 O", "bonds_broken": "2 In–O and 2 Zn–O", "bonds_made": "1 In–O and 1 W–O"}, "atoms_within_3.5_Å_xyz": "H 0.00 0.00 0.00; In -1.32 -1.11 -0.37; In 1.21 1.52 -0.62; O 1.98 0.27 1.17; O -0.26 2.35 0.74; In 2.00 -1.54 0.03; O 1.96 -0.20 -1.74; In 0.41 0.81 2.48; O -2.45 0.63 -0.74; O 0.19 -2.59 0.51; O -0.51 -1.04 -2.56; O -1.56 0.23 2.38; Zn -2.07 2.47 -0.12", "formation_energy_eV": {"r²SCAN": 0.35, "HSE06": 0.15, "DD-PBE0": -0.19, "HISS": -0.27, "HSE06, relaxed": 0.19}}], "level_(+1/−1)_with_H⁻_alone_at_−1,_from_the_conduction_edge_eV": {"r²SCAN": 0.32, "HSE06": 0.13, "DD-PBE0": -0.22, "HISS": -0.27, "HSE06, relaxed": 0.09}, "methods_agree_on_its_sign": false, "lowest_hydroxyls_beside_two_trapped_electrons_at_charge_−1,_from_340_starts": [{"hydrogen_is": "a hydroxyl", "hydrogen": [{"nearest_O_Å": 0.993, "next_O_Å": 1.74, "between_those_O_Å": 2.72, "nearest_O's_metals": "Zn at 2.06 Å (3 O), In at 2.18 Å (6 O), In at 2.34 Å (6 O)", "Bader_charge_e": 0.61}], "trapped_electrons": {"of_the_highest_filled_level": "In with 4 O has 25% (and gains 0.82 e), Zn with 3 O has 16% (and gains 0.30 e)", "closest_of_those_metals": "In–Zn at 2.55 Å, against 3.59 in the perfect film"}, "H's_wavenumbers_cm⁻¹": [3147, 1096, 939], "film's_change": {"furthest_move": "O by 1.93 Å", "move_over_0.5_Å": "8 O, 3 Zn and 1 In", "bonds_broken": "4 In–O and 5 Zn–O", "bonds_made": "2 In–O, 1 W–O and 3 Zn–O"}, "atoms_within_3.5_Å_xyz": "H 0.00 0.00 0.00; O -0.34 -0.71 0.61; O 0.29 1.25 -1.18; Zn 1.10 -0.75 2.08; Zn 1.17 2.16 0.26; In -1.70 0.79 -1.71; In -0.71 -2.47 -0.62; O 0.97 1.34 2.09; O -1.26 -1.20 -2.26; In -2.50 -0.47 1.48; O -3.03 1.14 -0.18; O 2.63 -1.54 1.23; O -2.62 -2.12 0.16; Zn 2.71 -1.97 -0.84", "formation_energy_eV": {"r²SCAN": -0.66, "HSE06": -1.01, "DD-PBE0": -1.36, "HISS": -1.57, "HSE06, relaxed": -0.98}, "notes": ["It came from the search at a single site, whose runs are in that one's record.", "The film doesn't go back once this form is undone, but in r²SCAN stays 0.55 eV over where it began, which could hide a gain of its own."]}, {"hydrogen_is": "a hydroxyl", "hydrogen": [{"nearest_O_Å": 0.965, "next_O_Å": 2.1, "between_those_O_Å": 2.99, "nearest_O's_metals": "Zn at 2.02 Å (5 O), In at 2.20 Å (6 O), In at 2.38 Å (7 O)", "Bader_charge_e": 0.58}], "trapped_electrons": {"in_a_bond_or_lone_pair_whose_level_is_mixed_with_r²SCAN's_highest_valence_state,_or_lies_under_it": "In with 4 O (and gains 0.47 e), In with 3 O (and gains 0.71 e)", "closest_of_those_metals": "In–In at 2.63 Å, against 3.58 in the perfect film"}, "H's_wavenumbers_cm⁻¹": [3733, 788, 674], "film's_change": {"furthest_move": "O by 2.20 Å", "move_over_0.5_Å": "10 O, 1 In, 2 Zn and 2 W", "bonds_broken": "2 In–O and 4 Zn–O", "bonds_made": "1 In–O and 2 Zn–O"}, "atoms_within_3.5_Å_xyz": "H 0.00 0.00 0.00; O 0.29 -0.70 0.60; O -0.26 0.80 -1.93; O 2.05 1.39 -0.61; Zn 2.01 -1.58 0.04; In 0.19 0.01 2.68; O -2.07 1.73 -0.13; W 1.49 0.76 -2.15; O 1.81 -1.05 -1.85; In -2.28 0.14 -1.72; O -2.11 -1.79 -0.92; In -1.04 -2.65 0.87; O -1.27 -1.44 2.60; O 1.80 1.35 2.35; O 0.03 3.41 0.21; O 1.05 -3.31 0.24", "formation_energy_eV": {"r²SCAN": -0.4, "HSE06": -0.71, "DD-PBE0": -1.07, "HISS": -1.23, "HSE06, relaxed": -0.7}}, {"hydrogen_is": "a hydroxyl", "hydrogen": [{"nearest_O_Å": 0.979, "next_O_Å": 1.71, "between_those_O_Å": 2.65, "nearest_O's_metals": "In at 2.21 Å (3 O), In at 2.27 Å (6 O), Zn at 2.27 Å (5 O)", "Bader_charge_e": 0.6}], "trapped_electrons": {"of_the_highest_filled_level": "In with 3 O has 28% (and gains 0.83 e), In with 5 O has 7% (and gains 0.18 e)", "closest_of_those_metals": "In–In at 2.90 Å, against 3.95 in the perfect film"}, "H's_wavenumbers_cm⁻¹": [3439, 1016, 865], "film's_change": {"furthest_move": "O by 1.76 Å", "move_over_0.5_Å": "4 O and 2 In", "bonds_broken": "5 In–O and 1 Zn–O", "bonds_made": "1 In–O, 1 W–O and 1 Zn–O"}, "atoms_within_3.5_Å_xyz": "H 0.00 0.00 0.00; O 0.40 0.10 -0.89; O -0.77 0.34 1.48; In 1.37 2.05 -0.47; In -2.53 -0.57 0.55; In 2.10 -1.40 -0.81; Zn -0.50 -1.44 -2.29; O 2.68 -0.19 0.81; O -2.25 -1.22 -1.53; O 0.71 -2.98 -0.21; W -0.87 1.72 2.64; O 1.48 -1.80 2.34; O -2.04 -2.52 0.98; O -3.20 1.12 -0.35; O -0.20 3.40 -0.58; In -0.12 -3.03 1.71", "formation_energy_eV": {"r²SCAN": -0.22, "HSE06": -0.5, "DD-PBE0": -0.83, "HISS": -0.7, "HSE06, relaxed": -0.46}, "notes": ["The film doesn't go back once this form is undone, but in r²SCAN stays 0.09 eV over where it began, which could hide a gain of its own."]}, {"hydrogen_is": "a hydroxyl", "hydrogen": [{"nearest_O_Å": 0.967, "next_O_Å": 1.87, "between_those_O_Å": 2.76, "nearest_O's_metals": "Zn at 1.91 Å (4 O), In at 2.11 Å (5 O)", "Bader_charge_e": 0.61}], "trapped_electrons": {"of_the_highest_filled_level": "In with 4 O has 24% (and gains 0.68 e), Zn with 3 O has 20% (and gains 0.45 e)", "closest_of_those_metals": "In–Zn at 2.66 Å, against 3.48 in the perfect film"}, "H's_wavenumbers_cm⁻¹": [3683, 971, 556], "film's_change": {"furthest_move": "O by 2.04 Å", "move_over_0.5_Å": "8 O, 4 Zn, 1 W and 3 In", "bonds_broken": "3 In–O, 1 W–O and 2 Zn–O", "bonds_made": "4 In–O, 1 W–O and 3 Zn–O"}, "atoms_within_3.5_Å_xyz": "H 0.00 0.00 0.00; O 0.80 -0.54 -0.06; O -1.70 0.52 -0.59; Zn 0.85 -1.55 -1.67; In 2.46 0.40 0.85; O 1.19 1.92 1.37; O -0.51 -0.13 2.99; O 0.55 -0.11 -3.05; Zn -1.46 0.19 -3.00; W -3.22 1.13 0.03; O -1.51 -3.05 0.35; In 0.27 3.45 0.36", "formation_energy_eV": {"r²SCAN": -0.01, "HSE06": -0.26, "DD-PBE0": -0.61, "HISS": -0.52, "HSE06, relaxed": -0.21}, "notes": ["The film doesn't go back once this form is undone, but in r²SCAN stays 1.29 eV over where it began, which could hide a gain of its own."]}], "that_level_with_the_lower_of_H⁻_and_a_hydroxyl_beside_two_trapped_electrons_eV": {"r²SCAN": 0.0, "HSE06": -0.24, "DD-PBE0": -0.59, "HISS": -0.64, "HSE06, relaxed": -0.28}, "methods_agree_on_that_one's_sign": false, "notes": ["The defect was undone at 53 minima of charge +1, and the film gained under 0.05 eV at each."], "run_times": ["rough r²SCAN relaxations of a search, in our DFT code, 169 runs (155 to 156 atoms): 56 to 3,481 s each on 4 vCPUs (AMD EPYC, AMD EPYC 9755, Intel Xeon).", "r²SCAN single points at the search's sites, with the search for lower states, in our DFT code, 4 runs (156 atoms): 130 to 157 s each on one H100.", "r²SCAN relaxation and single point, in our DFT code, 17 runs (155 to 156 atoms): 203 to 689 s each on 8 vCPUs (AMD EPYC, Intel Xeon).", "single points in HSE06, DD-PBE0, HISS, with the search for lower states, in our DFT code, 21 runs (155 to 156 atoms): 42 to 76 s each on one H100.", "HSE06 relaxation and single point, in our DFT code, 14 runs (155 to 156 atoms): 23 to 53 s each on one H100.", "single points in r²SCAN, HSE06, DD-PBE0, HISS, with the search for lower states, in our DFT code (155 atoms): 145 s on one H100.", "single points in HSE06, with the search for lower states, in our DFT code (155 atoms): 40 s on one H100.", "the whole cell's rough r²SCAN force constants, by finite differences, in our DFT code, 14 runs (156 atoms): 111 to 150 s each on one H100.", "r²SCAN saddle search and single point, in our DFT code, 7 runs (156 atoms): 351 to 831 s each on 8 vCPUs (AMD EPYC, Intel Xeon).", "HSE06 saddle search and single point, in our DFT code, 7 runs (156 atoms): 35 to 74 s each on one H100.", "the molecule H₂ in each method, in our DFT code (2 atoms): 42 s on one H200.", "r²SCAN force constants by finite differences, in our DFT code, 12 runs (156 atoms): 157 to 531 s each on 8 vCPUs (AMD EPYC, AMD EPYC 9755, Intel Xeon)."]}